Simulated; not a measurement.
{"formula": "CuI", "space_group": "F-43m", "property": "sound speeds, the Debye temperature, and rough estimates of the thermal conductivity", "method": {"name": "Christoffel's equation for sound, starting from the crystal as relaxed in PBE+D3", "program": "dft", "run_in": "PBE+D3", "by_quantity": ["Debye temperature, longitudinal speed of sound, transverse speed of sound: PBE+D3, from the elastic constants"], "in_general": "The elastic constants, from strained cells in the ground state's own method, give the speeds and the Debye temperature. Cahill's model gives the conductivity of a glass, and Slack's formula a rough one for the crystal, with no scattering calculated and the anharmonicity guessed from Poisson's ratio. In our test on 51 measured crystals, with r²SCAN's elastic constants, Slack's was typically off by a factor of 2.6, either way. The ground state's own program gives the stresses. Our own scripts fit the elastic constants to them, and apply the published formulas."}, "values": {"longitudinal_sound_speed_of_a_polycrystal_in_km/s": 3.34, "shear_sound_speed_of_a_polycrystal_in_km/s": 1.58, "Debye_mean_of_the_sound_speeds_in_km/s": 1.75, "highest_sound_speed_in_any_direction_in_km/s": 3.57, "lowest_sound_speed_in_any_direction_in_km/s": 1.18, "acoustic_impedance_of_a_polycrystal_in_MRayl": 19.9, "Debye_temperature_from_the_elastic_constants_in_K": 175, "least_lattice_thermal_conductivity_at_300_K_by_Cahill's_model_in_W/(m_K)": 0.39, "lattice_thermal_conductivity_at_300_K_by_Slack's_formula_in_W/(m_K)": 2.0}, "structure": {"cell": {"a": 5.971}, "sites": [["Cu", "4a", 0, 0, 0], ["I", "4c", 0.25, 0.25, 0.25]], "relaxed_in": "PBE+D3", "starting_structure": "a measured one from the Crystallography Open Database"}, "notes_on_the_results": {"notes": ["Sound, from the elastic constants by the DFT code's PBE+D3: in a polycrystal 3.34 km/s lengthwise and 1.58 in shear, from a bulk modulus of 46.8 GPa, a shear modulus of 14.8 GPa and a density of 5.94 g/cm³. Its acoustic impedance is 19.9 MRayl.", "The three waves' speeds in km/s are 3.12, 1.91 and 1.91 along a. Over all directions they range from 1.18 to 3.57.", "Debye temperature: 175 K, from a mean speed of 1.75 km/s, which is over the single crystal's directions and weights the slowest waves most.", "Cahill's model gives 0.39 W/(m K) at 300 K for the conductivity that its lattice would have as a glass, which is roughly the least that it could have.", "Slack's formula gives 2 W/(m K) at 300 K, for 2 atoms in the primitive cell and a Grüneisen parameter of 2.19, which is only guessed from Poisson's ratio, 0.36. No scattering of phonons was calculated."]}, "run_times": {"this_calculation": ["PBE+D3 relaxation in a fixed cell for the elastic constants, 2 runs (2 atoms, 7×7×7 k-mesh, 3 steps): 5 s each on 4 vCPUs (Intel Xeon)."]}}